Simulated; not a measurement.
{"formula": "Ca3Ni2Ge8", "space_group": "Cmmm", "property": "plasma frequency and Fermi velocity", "method": {"name": "r²SCAN", "program": "The DFT code and BoltzTraP2 26.3.1", "known_error": "In our tests on 28 metals, its plasma frequencies missed the measured ones by 13% in the median and were mostly too high, most of all in the magnets Fe and FeSn, at 1.7 and 2.6 times the measured."}, "notes": ["BoltzTraP2 interpolated the bands from 2530 irreducible k-points. The sums over the Fermi surface are at 300 K, without spin–orbit coupling. The plasma frequency is Drude's, unscreened. All electrons are taken to have one mean free path λ, which isn't calculated. Correlations that make electrons heavier are left out."], "values": {"plasma_frequency_eV": 4.07, "rms_fermi_velocity_1e5_m_per_s": 6.39, "resistivity_times_mean_free_path_1e-16_ohm_m2": 20.8, "lowest_plasma_frequency_eV": 2.14, "highest_plasma_frequency_eV": 5.19, "resistivity_times_mean_free_path_along_best_axis_1e-16_ohm_m2": 13.9, "resistivity_times_mean_free_path_along_worst_axis_1e-16_ohm_m2": 62.8}, "structure": {"cell": {"a": 4.191, "b": 27.3, "c": 4.403}, "sites": [["Ca", "2a", 0, 0, 0], ["Ca", "4j", 0, 0.3108, 0.5], ["Ni", "4i", 0, 0.1368, 0], ["Ge", "4i", 0, 0.2227, 0], ["Ge", "4i", 0, 0.402, 0], ["Ge", "4j", 0, 0.1021, 0.5], ["Ge", "4j", 0, 0.4554, 0.5]], "relaxed_in": "r²SCAN", "starting_structure": "a calculated one, made by putting other elements into a structure from the Materials Project or the Crystallography Open Database and relaxing it with the learned potential PET-OMat"}, "ground_state": {"method": "r²SCAN", "program": "dft", "energy_above_hull_meV_per_atom": 76, "magnetic_order": "none"}, "notes_on_the_results": {"notes": ["The plasma frequency is 5.19 eV along c, 4.27 along a and 2.14 along b, with a root mean square of 4.07. On their own k-mesh, these sums have 0.30 states per eV and atom at the Fermi level.", "The resistivity times λ is 13.9 × 10⁻¹⁶ Ω m² along c, 17.7 along a and 62.8 along b, with a harmonic mean of 20.8."]}, "run_times": {"this_property": ["r²SCAN single point with band energies, 10 runs (13 atoms, 200 k-points): from 12 s (bands at 85 k-points) to 57 s (bands at 1,265 k-points) on 16 vCPUs (AMD EPYC), summing to 5.5 min.", "BoltzTraP2, band interpolation and Boltzmann transport, 5 runs (13 atoms): from 4 s (6 bands, 85 irreducible k-points) to 37 s (7 bands, 2,530 irreducible k-points) on 4 vCPUs (AMD EPYC), summing to 60 s.", "Together these used 92 vCPU-minutes."]}}